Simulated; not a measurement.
{"formula": "V3Pd", "space_group": "Pm-3n", "property": "orbital make-up of the electronic states", "method": {"name": "r²SCAN, with Löwdin's projections of the states", "program": "our DFT code", "known_error": "In our tests on 61 crystals, our DFT code and VASP agreed within 0.05 eV on a centre and 1 point on a share nine times in ten, but another choice of orbitals often changes a share by 10 to 60% of itself, and typically moves a centre by 0.1 eV, or by 0.3 for an early metal's d and 0.7 for a metal's p."}, "notes": ["Our DFT code projects the states on free atoms' orbitals, made orthogonal by Löwdin's method, and our own script averages over energy, so counts and shares are approximate.", "A shell's centre is the mean energy of the middle 80% of its filled states, over all its element's atoms, and its marks are the means around their 10% and 90% points. Its count includes its share of the bonds, so a formally empty shell has one too.", "Energies are from the Fermi level, and states are counted down to −12 eV, or −17 for V 3d. A shell may have gaps between its marks, so its centre is a mean and needn't be a level. Weight in a distant band can pull a mark far out, and the centre too.", "Densities of states are of both spins, and are converged to about 5%, except beside narrow peaks and in dips. Those at the Fermi level are averaged over about 0.1 eV, so beside a steep edge they take in its tail.", "The rest of the states lies in shells that aren't named, such as most elements' outer s, or in no orbital, as between the atoms. Most metals' empty p shells aren't projected on, so their neighbours' counts and shares take in part of that weight.", "The remaining notes are on the crystal's structure and ground state.", "r²SCAN can give a metal moments that are too large, or that the real one lacks, and can choose the wrong order."], "caution": "The crystal's structure or ground state is in some doubt; see the notes after the results.", "structure": {"cell": {"a": 4.799}, "sites": [["V", "6c", 0.25, 0, 0.5], ["Pd", "2a", 0, 0, 0]], "relaxed_in": "r²SCAN", "starting_structure": "a measured one from the Crystallography Open Database"}, "values": {"filled_shells": {"V 3d": {"electrons_per_atom": 3.9, "centre_eV": -1.62, "lower_mark_eV": -4.3, "upper_mark_eV": -0.4}, "Pd 4d": {"electrons_per_atom": 9.1, "centre_eV": -4.45, "lower_mark_eV": -5.1, "upper_mark_eV": -2.7}}, "states_at_the_fermi_level_per_eV_per_atom": 0.87, "mean_states_per_eV_per_atom_in_ranges_from_the_fermi_level": {"−1.5 to 0 eV": 1.31, "−0.3 to 0 eV": 0.93, "0 to 0.3 eV": 0.97, "0 to 1.5 eV": 1.04}, "shares_at_the_fermi_level_percent": {"V 3d": 83, "Pd 4d": 9, "the rest": 9}, "states_at_the_fermi_level_per_eV_per_atom_of_its_element": {"V 3d": 0.95, "Pd 4d": 0.3}}, "ground_state": {"method": "r²SCAN", "program": "our DFT code", "energy_above_hull_meV_per_atom": 4, "magnetic_order": "antiferromagnetic"}, "notes_on_the_results": {"notes": ["Within 1.5 eV of the Fermi level the density of states, per eV and atom and averaged over about 0.1 eV, is highest (2.31) at the lower end of that range. Within 1.5 eV of the Fermi level it is lowest (0.54) at +1.15 eV.", "The remaining notes are on the crystal's structure and ground state.", "Learned potentials relaxed some other structures of this formula and put them higher, and DFT didn't calculate them, so one may still be lower."]}, "run_times": {"this_property": ["Our DFT code, r²SCAN single point with density of states (8 atoms, 8×8×8 k-mesh, 14×14×14 k-mesh for the density of states, spin-polarised): 2.4 min on 16 vCPUs (Intel Xeon)."]}}